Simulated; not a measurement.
{"formula": "TaIrCuGa", "space_group": "F-43m", "property": "effective masses", "method": {"name": "r²SCAN without spin–orbit coupling or phonons, as the bare bands' conductivity masses, averaged over each edge's carriers at 300 K", "program": "The DFT code and BoltzTraP2 26.3.1"}, "notes": ["The distance to the next band is the least at one k-point, among the states within 0.1 eV of the edge.", "Spin–orbit coupling splits a degenerate valence top, and in our tests on nine cubic crystals made the holes' density-of-states mass 1.8 times lighter.", "The remaining notes are on the crystal's structure and ground state.", "In an intermetallic compound, boride, carbide or silicide of a transition metal, the gap in r²SCAN can be too wide as well as too narrow."], "caution": "Some of these results are doubtful; see the notes after them.", "structure": {"cell": {"a": 6.154}, "sites": [["Ta", "4a", 0, 0, 0], ["Ir", "4c", 0.25, 0.25, 0.25], ["Cu", "4d", 0.75, 0.75, 0.75], ["Ga", "4b", 0.5, 0.5, 0.5]], "relaxed_in": "r²SCAN", "starting_structure": "a calculated one from the Open Quantum Materials Database"}, "values": {"electron_mass_mₑ": 1.5, "electron_density_of_states_mass_mₑ": 3.7, "effective_density_of_conduction_states_at_300_K_per_cm3": 1.8e+20, "conduction_bottom_at": "X", "distance_to_the_next_conduction_band_eV": 0.04, "hole_mass_mₑ": 0.95, "hole_density_of_states_mass_mₑ": 5.1, "effective_density_of_valence_states_at_300_K_per_cm3": 2.9e+20, "valence_top_at": "L", "distance_to_the_next_valence_band_eV": 0.0}, "ground_state": {"method": "r²SCAN", "program": "dft", "energy_above_hull_meV_per_atom": 78, "magnetic_order": "none"}, "notes_on_the_results": {"notes": ["Two bands meet at the valence top, to within 5 meV.", "The gap of these bands, 0.55 eV, is well under HSE06's with spin–orbit coupling, 0.96, so their edges may be other states than the real ones, or have other shapes."], "on_the_method": {"known_error": "These bands' gap is far from HSE06's, which our tests don't cover, and a light band's mass can then be off by a factor of two or more."}}, "run_times": {"this_property": ["r²SCAN single point with band energies, 6 runs (4 atoms, 7×7×7 k-mesh): from 8 s (bands at 45 k-points) to 20 s (bands at 320 k-points) on 4 vCPUs (AMD EPYC), summing to 83 s.", "BoltzTraP2, band interpolation and Boltzmann transport (4 atoms, 4 bands, 699 irreducible k-points): 47 s on 4 vCPUs (Intel Xeon).", "Together these used 8.7 vCPU-minutes."]}}